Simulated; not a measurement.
{"property": "hyperfine couplings of a paramagnetic defect, as ESR and ENDOR would see them", "host": "tetragonal SrTiO₃", "formula": "SrTiO3", "defect": "a vacancy of Ti", "symbol": "v_Ti", "charge": -1, "spin_S": "1/2", "method": "Every coupling is calculated by DFT, and not measured, in the plane-wave PAW program VASP 6.6.1 (a patched build), with the tensors as in Szász, Hornos, Marsman and Gali (Phys. Rev. B 88, 075202). Each is under its method's name: the screened hybrid HSE06; DD-PBE0, an unscreened hybrid with a share of 1/ε∞ = 0.177 of exact exchange (with ε∞ from r²SCAN in our DFT code); the meta-GGA r²SCAN; or the GGA PBEsol. With less exact exchange a trapped carrier tends to spread further. The cell has 130 sites, on r²SCAN's lattice from our DFT code, with the Γ point alone, a cutoff of 400 eV and the PAW files O, Sr_sv_GW and Ti_sv. The starting structure and the spin came from an earlier search over sites, shapes and spins, in r²SCAN and HSE06 in our DFT code. HSE06 relaxed it at that spin, aiming at forces under 0.05 eV/Å. Each method was then made self-consistent at that one structure and spin, from HSE06's orbitals. The contact term includes VASP's perturbative term for the core's polarisation at O and Ti, which VASP finds with a GGA's potential in every method. It leaves out the frozen core's polarisation at Sr. The calculation is scalar-relativistic, with no spin–orbit coupling, and so has no g shift and no orbital term. It has no vibrations either. Nuclear spins, moments and abundances are from EasySpin's table, after Stone (IAEA INDC(NDS)-0658 and 0650).", "lab_check": "For nuclei other than transition-metal guests' own, the method passed its check against 73 measured couplings of 45 centres: HSE06's median error in a coupling's size was 7%, with 65 within 30%. DD-PBE0's was 7%, r²SCAN's 10% and PBEsol's 19%. HSE06's median error in 16 measured quadrupole couplings' sizes was 8%, and 58 of 71 centres had the point group of their source's model. Signs weren't checked, and many of the measured values were read from abstracts or from others' tables. Another 8 measured centres have no finished calculation.", "known_error": "In tests in HSE06 on a few centres, the largest coupling of the atom with the most spin changed by up to 7% in a cell twice as large (5 centres, in SiC, AlN, Si₃N₄ and HfO₂), by up to 3% with a higher cutoff and finer grids (9 centres), and by under 1% when relaxed further (10). In the first two of those tests, weaker couplings changed by up to 11% and 6%. All of those were at the Γ point. For five more centres in smaller cells of InGaZnO₄, In₂O₃ and ZnO, three of them at a mean-value point, the higher cutoff and finer grids changed none by over 4%. In narrower gaps the spin reaches further, and the errors are larger: for Se⁺ in Si, in PBEsol, 512 sites on a mesh changed the nearest Si's coupling by about 20%, and a weaker one by over a factor of two. Each PAW file was tested on a few small radicals or free ions, against all-electron X2C in PySCF in the same functional, with the coupling's operator by our own code. Each isotope below has VASP's error in a for the worst test with s-like spin, and for the worst with pure p or d spin, whose a comes from polarisation alone, where there was such a test. Those errors are percentages of the all-electron HSE06 value, and a positive one lies on the side away from zero. With p or d spin, much of r²SCAN's and PBEsol's difference from HSE06 in a is this error in the core's treatment, so b and the atoms' spins compare the functionals more fairly. The field gradients weren't tested in that way. Quadrupole couplings of B, Zn, Ga, Ge and In may be somewhat off. Searching 61 defects again, with three times the random moves, found a lower state at 7 of their 183 stable charges (4%).", "definitions": "Couplings are for H = S·A·I, with the state's whole spin S, and include the sign of the isotope's magnetic moment. The isotropic part a is the contact term. The axial part b is half of the dipolar principal value of largest size, so an axial tensor has a + 2b along its axis and a − b across it. At g = 2, 28.0 MHz splits a line by 1 mT. Vzz is the electric field gradient's principal value of largest size, and η is |Vxx − Vyy|/|Vzz|. In the methods other than HSE06, b and Vzz are from the principal values whose axes lie nearest to HSE06's. An atom's spin is the net spin, in electrons, of all the space that is nearer to it than to any other atom, so a vacancy's is shared among its neighbours. The parts by angular momentum are those within its PAW sphere, which misses much of a diffuse orbital and can take in some of a neighbour's. Places are in Å from the defect's middle. They and the axes are in the Cartesian frame of the primitive cell below. A small v is a vacancy.", "notes": ["In the search this charge was never the lowest, at any Fermi level in the gap, so it would be seen only out of equilibrium, as after light or irradiation.", "The search left doubts about this state, such as whether the rearranged host holds its carrier as much as the defect does, or whether it's the lowest.", "A list of an atom's neighbours stops at twelve, so more can lie within its range of lengths.", "In the search for starts, HSE06's perfect cell of this host gained energy by distorting, so some of the distortion here may be the host's own."], "structure_in_HSE06": {"in_words": "One O lies between the sites, with 1 O at 1.32 Å and 2 Sr at 2.49 to 2.50 Å. A 6-fold site of O is empty, 1.21 Å from the O. A 6-fold site of Ti is empty, 1.51 Å from the O. The two empty sites are 1.96 Å apart. A host's atom between the sites, with an empty site beside it, has sometimes just swung aside, with its bonds whole.", "atoms_as_element_x_y_z_spin": ["O -0.31 0.56 0.00 0.52", "O -1.61 0.37 -0.04 0.43", "Ti 2.26 1.95 -0.02 0.00", "O -2.06 -2.44 -0.01 0.01", "O 1.03 -2.33 0.08 0.00", "O -0.50 -1.02 -2.16 0.00", "O -0.61 -0.98 2.16 0.00", "O 3.27 0.21 -0.02 0.00", "Sr -0.62 1.89 2.08 0.00", "Sr -0.61 1.91 -2.08 0.00", "O 2.00 1.68 -1.88 0.00", "O 2.08 1.63 1.93 0.00", "Sr 2.08 -0.95 -1.99 0.00", "Sr 2.09 -0.97 1.99 0.00", "O 0.88 3.20 0.09 0.02", "O -1.88 3.08 -0.01 0.01", "Sr -0.57 -3.49 1.82 0.00", "Sr -0.55 -3.50 -1.86 0.00", "Sr -3.20 -0.89 -1.92 0.00", "Sr -3.21 -0.92 1.92 0.00", "Ti -3.39 1.98 0.02 0.00", "O -3.23 1.74 1.94 0.00"]}, "spin_on_all_atoms_by_element": {"HSE06": {"O": 1.0, "Sr": 0.0, "Ti": 0.0}, "DD-PBE0": {"O": 1.0, "Sr": 0.0, "Ti": 0.0}, "r²SCAN": {"O": 1.0, "Sr": 0.0, "Ti": 0.0}, "PBEsol": {"O": 0.99, "Sr": 0.0, "Ti": 0.01}}, "isotopes": {"¹⁷O": {"I": "5/2", "γ/2π_MHz/T": -5.774, "Q_barn": -0.0256, "natural_abundance_percent": 0.038, "tests_on_radicals": {"with s-like spin": {"all_electron_a_in_HSE06_MHz": -275, "VASP's_error_percent": {"HSE06": 3, "r²SCAN": 15, "PBEsol": 6}}, "with pure p spin": {"all_electron_a_in_HSE06_MHz": -58.8, "VASP's_error_percent": {"HSE06": 5, "r²SCAN": 69, "PBEsol": 19}}, "VASP's_error_in_b_in_HSE06_percent": 2}}, "⁴⁷Ti": {"I": "5/2", "γ/2π_MHz/T": -2.404, "Q_barn": 0.302, "natural_abundance_percent": 7.44, "tests_on_radicals": {"with pure d spin": {"all_electron_a_in_HSE06_MHz": 54.8, "VASP's_error_percent": {"HSE06": 21, "r²SCAN": -7}}, "with s-like spin": {"all_electron_a_in_HSE06_MHz": -40.1, "VASP's_error_percent": {"HSE06": -18, "r²SCAN": 28, "PBEsol": -20}}, "VASP's_error_in_b_in_HSE06_percent": 6}}, "⁸⁷Sr": {"I": "9/2", "γ/2π_MHz/T": -1.851, "Q_barn": 0.305, "natural_abundance_percent": 7.0, "tests_on_radicals": {"with s-like spin": {"all_electron_a_in_HSE06_MHz": -405, "VASP's_error_percent": {"HSE06": -2, "r²SCAN": 24, "PBEsol": -1}}, "VASP's_error_in_b_in_HSE06_percent": 8}}}, "about_the_shells": "No symmetry was imposed on the runs. The approximate point group has those of the crystal's operations that keep the nearby atoms within 0.07 Å (0.2 Å in a flexible network, if its bonds match), and the main spins and their couplings within 15%, in HSE06 or on a mesh if one was run. Spins and tensors are averaged over it, since the supercell and its k-point often have less symmetry than the defect. Where they split like nuclei by more than that, the group found is too low. A shell is the nuclei of one element that lie about as far from the defect's middle and whose principal values match within about 5% of the largest, by symmetry or by chance. Its values are their mean, and its place, neighbours and axis are those of one of them. Only the defect's own atoms, those with the most spin and the most strongly coupled are given, and none that lies nearly as close to the defect's image in the next cell. The values are for one frozen structure, whose spin can be gathered on fewer atoms than ESR finds. A real centre that hops or tunnels between like distortions shows their average, and one on another of the host's sites may differ.", "approximate_point_group": "C1", "shells": [{"nucleus": "¹⁷O", "count": 1, "role": "the defect's own and the one with the most spin in HSE06", "place_Å": "-0.31 0.56 0.00", "neighbours": "1 O at 1.32 Å and 2 Sr at 2.49 to 2.50 Å", "spin_on_each_atom": {"HSE06": 0.516, "DD-PBE0": 0.506, "r²SCAN": 0.497, "PBEsol": 0.469}, "spin_in_its_sphere_in_HSE06": {"s": 0.009, "p": 0.426}, "isotropic_a_MHz": {"HSE06": -47.6, "DD-PBE0": -39.5, "r²SCAN": -70.8, "PBEsol": -23.0}, "core's_part_of_a_in_HSE06_MHz": 73.6, "axial_b_MHz": {"HSE06": -89.4, "DD-PBE0": -87.2, "r²SCAN": -86.3, "PBEsol": -78.3}, "principal_values_in_HSE06_MHz": [-226, 43.3, 40.4], "axis_of_b_in_HSE06": "-0.15 0.99 -0.02", "quadrupole_coupling_eQVzz/h_MHz": {"HSE06": 16.2, "DD-PBE0": 16.0, "r²SCAN": 16.0, "PBEsol": 14.8}, "η_in_HSE06": 0.82}, {"nucleus": "¹⁷O", "count": 1, "place_Å": "-1.61 0.37 -0.04", "from_the_nearest_atom_with_the_most_spin_Å": 1.32, "neighbours": "1 O at 1.32 Å, 1 Ti at 2.39 Å and 4 Sr at 2.74 to 2.84 Å", "spin_on_each_atom": {"HSE06": 0.429, "DD-PBE0": 0.428, "r²SCAN": 0.423, "PBEsol": 0.412}, "spin_in_its_sphere_in_HSE06": {"s": 0.008, "p": 0.353}, "isotropic_a_MHz": {"HSE06": -40.3, "DD-PBE0": -33.7, "r²SCAN": -61.1, "PBEsol": -19.6}, "core's_part_of_a_in_HSE06_MHz": 61.8, "axial_b_MHz": {"HSE06": -75.6, "DD-PBE0": -74.8, "r²SCAN": -74.4, "PBEsol": -69.6}, "principal_values_in_HSE06_MHz": [-191, 37.0, 33.5], "axis_of_b_in_HSE06": "-0.11 0.99 -0.02", "quadrupole_coupling_eQVzz/h_MHz": {"HSE06": 14.7, "DD-PBE0": 14.5, "r²SCAN": 14.5, "PBEsol": 13.6}, "η_in_HSE06": 0.95}, {"nucleus": "¹⁷O", "count": 1, "place_Å": "0.88 3.20 0.09", "from_the_nearest_atom_with_the_most_spin_Å": 2.9, "neighbours": "2 Ti at 1.86 to 2.06 Å and 3 Sr at 2.70 to 2.84 Å", "spin_on_each_atom": {"HSE06": 0.017, "DD-PBE0": 0.019, "r²SCAN": 0.023, "PBEsol": 0.029}, "spin_in_its_sphere_in_HSE06": {"s": 0.001, "p": 0.014}, "isotropic_a_MHz": {"HSE06": -4.78, "DD-PBE0": -4.7, "r²SCAN": -6.48, "PBEsol": -4.77}, "core's_part_of_a_in_HSE06_MHz": 2.35, "axial_b_MHz": {"HSE06": -2.96, "DD-PBE0": -3.24, "r²SCAN": -3.88, "PBEsol": -4.51}, "principal_values_in_HSE06_MHz": [-10.7, -1.85, -1.78], "axis_of_b_in_HSE06": "0.62 0.79 0.05", "quadrupole_coupling_eQVzz/h_MHz": {"HSE06": 1.13, "DD-PBE0": 1.07, "r²SCAN": 1.06, "PBEsol": 0.9}, "η_in_HSE06": 0.69}, {"nucleus": "¹⁷O", "count": 1, "place_Å": "-2.06 -2.44 -0.01", "from_the_nearest_atom_with_the_most_spin_Å": 3.47, "neighbours": "1 Ti at 1.76 Å and 4 Sr at 2.58 to 2.71 Å", "spin_on_each_atom": {"HSE06": 0.009, "DD-PBE0": 0.01, "r²SCAN": 0.013, "PBEsol": 0.018}, "spin_in_its_sphere_in_HSE06": {"s": 0.001, "p": 0.007}, "isotropic_a_MHz": {"HSE06": -4.4, "DD-PBE0": -4.63, "r²SCAN": -6.19, "PBEsol": -5.57}, "core's_part_of_a_in_HSE06_MHz": 1.13, "axial_b_MHz": {"HSE06": -1.62, "DD-PBE0": -1.83, "r²SCAN": -2.37, "PBEsol": -2.91}, "principal_values_in_HSE06_MHz": [-7.64, -2.8, -2.76], "axis_of_b_in_HSE06": "0.11 0.99 0.00", "quadrupole_coupling_eQVzz/h_MHz": {"HSE06": 1.84, "DD-PBE0": 1.9, "r²SCAN": 1.82, "PBEsol": 2.18}, "η_in_HSE06": 0.05}, {"nucleus": "⁴⁷Ti", "count": 1, "place_Å": "-3.39 1.98 0.02", "from_the_nearest_atom_with_the_most_spin_Å": 3.39, "neighbours": "6 O at 1.78 to 2.39 Å", "spin_on_each_atom": {"HSE06": 0.005, "DD-PBE0": 0.005, "r²SCAN": 0.004, "PBEsol": 0.006}, "spin_in_its_sphere_in_HSE06": {"p": 0.002}, "isotropic_a_MHz": {"HSE06": -0.36, "DD-PBE0": -0.32, "r²SCAN": 0.25, "PBEsol": -0.25}, "core's_part_of_a_in_HSE06_MHz": 0.05, "axial_b_MHz": {"HSE06": -0.9, "DD-PBE0": -0.91, "r²SCAN": -0.91, "PBEsol": -0.93}, "principal_values_in_HSE06_MHz": [-2.16, 0.55, 0.52], "axis_of_b_in_HSE06": "0.73 -0.68 -0.03", "quadrupole_coupling_eQVzz/h_MHz": {"HSE06": 41.5, "DD-PBE0": 40.9, "r²SCAN": 41.9, "PBEsol": 37.9}, "η_in_HSE06": 0.13}, {"nucleus": "⁸⁷Sr", "count": 1, "place_Å": "-0.61 1.91 -2.08", "from_the_nearest_atom_with_the_most_spin_Å": 2.5, "neighbours": "12 O at 2.50 to 2.94 Å", "spin_on_each_atom": {"HSE06": 0.0, "DD-PBE0": 0.0, "r²SCAN": 0.0, "PBEsol": 0.001}, "spin_in_its_sphere_in_HSE06": {"s": -0.001, "d": -0.001}, "isotropic_a_MHz": {"HSE06": 1.01, "DD-PBE0": 0.75, "r²SCAN": 0.86, "PBEsol": 0.17}, "axial_b_MHz": {"HSE06": -0.39, "DD-PBE0": -0.4, "r²SCAN": -0.42, "PBEsol": -0.44}, "principal_values_in_HSE06_MHz": [1.47, 1.35, 0.23], "axis_of_b_in_HSE06": "0.49 -0.15 0.86", "quadrupole_coupling_eQVzz/h_MHz": {"HSE06": -21.5, "DD-PBE0": -21.8, "r²SCAN": -23.5, "PBEsol": -22.0}, "η_in_HSE06": 0.9}, {"nucleus": "⁸⁷Sr", "count": 1, "place_Å": "-0.62 1.89 2.08", "from_the_nearest_atom_with_the_most_spin_Å": 2.49, "neighbours": "12 O at 2.49 to 2.90 Å", "spin_on_each_atom": {"HSE06": -0.001, "DD-PBE0": 0.0, "r²SCAN": -0.001, "PBEsol": 0.0}, "spin_in_its_sphere_in_HSE06": {"d": -0.001}, "isotropic_a_MHz": {"HSE06": 0.45, "DD-PBE0": 0.2, "r²SCAN": 0.43, "PBEsol": -0.25}, "axial_b_MHz": {"HSE06": -0.33, "DD-PBE0": -0.35, "r²SCAN": -0.35, "PBEsol": -0.38}, "principal_values_in_HSE06_MHz": [0.81, 0.76, -0.21], "axis_of_b_in_HSE06": "-0.31 0.23 0.92", "quadrupole_coupling_eQVzz/h_MHz": {"HSE06": 22.9, "DD-PBE0": 23.2, "r²SCAN": 24.6, "PBEsol": 23.3}, "η_in_HSE06": 0.68}], "agreement_between_methods": {"about": "Each is against HSE06. The overlap is 1 − Σ|s − s′|/Σ(|s| + |s′|) over all atoms, and is 1 where their spins are the same. The counts and the mean are over the shells above that have a principal value of 5 MHz or more in HSE06, and the mean is of the changes' sizes, in the principal value whose axis lies nearest to that of HSE06's largest.", "DD-PBE0": {"overlap_of_the_atoms'_spins": 0.99, "shells_with_the_same_sign_of_a": "4 of 4", "same_strongest_shell": true, "mean_change_in_the_largest_principal_value_percent": 6}, "r²SCAN": {"overlap_of_the_atoms'_spins": 0.97, "shells_with_the_same_sign_of_a": "4 of 4", "same_strongest_shell": true, "mean_change_in_the_largest_principal_value_percent": 23}, "PBEsol": {"overlap_of_the_atoms'_spins": 0.94, "shells_with_the_same_sign_of_a": "4 of 4", "same_strongest_shell": true, "mean_change_in_the_largest_principal_value_percent": 29}}, "host_crystal": {"space_group": "I4/mcm", "primitive_cell_Å": ["-5.5178 0.0000 0.0000", "0.0000 -5.5178 0.0000", "2.7589 2.7589 3.9129"], "supercell_matrix": [[-2, 1, 0], [-1, -1, 1], [2, 1, 3]], "nearest_image_Å": 12.3}, "run_times": ["a rough start in PBEsol or PBEsol+U, an HSE06 relaxation, and the couplings in HSE06 and then in the three other methods, in VASP (129 atoms): 9,317 s on 16 vCPUs (AMD EPYC)."]}